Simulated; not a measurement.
{"formula": "Mg3PdAg2", "space_group": "P-3m1", "property": "optical response and colour of a metal", "method": {"name": "r²SCAN", "program": "dft", "known_error": "In our tests on 21 metals, its reflectance near 633 nm missed the measured one by 4 percentage points in the median, but by 19 to 28 in copper, TiN and AuAl₂, and in an earlier test by 38 in VN."}, "notes": ["The spectrum is that of independent particles, without local fields or spin–orbit coupling. The free electrons' damping isn't calculated, but taken as 0.1 eV. The transitions between bands are smeared by 0.1 eV, and their lifetimes, which would smooth peaks and dips, are left out.", "A reflectance is a flat surface's at normal incidence, and the colour is that of its mirror reflection in daylight. They and ε are means over polarisations. The film is free-standing and has that mean ε, and the sunlight is AM1.5G. The sphere is far smaller than the wavelength, and a value for a range is a mean over photon energy. The dip is the lowest clear local minimum from 390 to 750 nm, and its place is only rough.", "r²SCAN puts the filled d bands of Ag too high, so any transitions from them begin too low, in a true metal by some tenths of an eV.", "The lowest plasmon is taken as the first energy at which ε₁ rises through zero with an ε₂ under 2, or under 5 if that zero is sharp. The strongest peak of energy loss can lie far higher."], "caution": "The crystal's structure or ground state is in some doubt; see the notes after the results.", "structure": {"cell": {"a": 4.603, "c": 11.259}, "sites": [["Mg", "2c", 0, 0, 0.2444], ["Mg", "2d", "1/3", "2/3", 0.0827], ["Mg", "2d", "1/3", "2/3", 0.5889], ["Pd", "2d", "1/3", "2/3", 0.8349], ["Ag", "1a", 0, 0, 0], ["Ag", "1b", 0, 0, 0.5], ["Ag", "2d", "1/3", "2/3", 0.332]], "relaxed_in": "r²SCAN", "starting_structure": "a calculated one from the Alexandria database"}, "values": {"unscreened_plasma_energy_of_free_electrons_eV": 8.0, "least_unscreened_plasma_energy_over_polarisations_eV": 7.85, "polarisation_of_plasmon_and_onset": "none, as they are those of the mean ε", "lowest_plasmon_eV": 7.87, "interband_onset_eV": null, "reflectance_percent": {"450 nm": 70, "550 nm": 63, "633 nm": 76, "650 nm": 79}, "permittivity_at_633_nm": {"ε1": -11, "ε2": 6.6}, "dip_in_reflectance": {"wavelength_nm": 530, "reflectance_percent": 63}, "interband_ε2": {"0.5 eV": 30, "0.75 eV": 25, "1 eV": 8.0, "1.25 eV": 4.3, "1.5 eV": 3.3, "2 eV": 6.2, "3 eV": 5.5, "5 eV": 3.3}, "plasmonic_quality_−ε1/ε2_at_633_nm": 1.7, "colour_CIELAB": {"L*": 85, "a*": 7, "b*": -3, "C*": 7}, "sunlight_absorbed_by_an_opaque_piece_percent": 18, "daylight_through_a_10_nm_film_percent": 37, "width_of_hyperbolic_range_eV": 0.0, "absorption_of_a_small_sphere_in_water_um2_per_um3": {"400 to 700 nm": 22, "700 to 1350 nm": 1.4}, "mean_interband_ε2_from_800_to_2500_nm": 13}, "ground_state": {"method": "r²SCAN", "program": "dft", "energy_above_hull_meV_per_atom": 5, "magnetic_order": "none"}, "notes_on_the_results": {"notes": ["The free electrons' plasma energy is 8.00 eV (8.1 across c and 7.8 along c). With the transitions between bands, the lowest plasmon lies at 7.87 eV, where the mean ε₁ rises through zero and ε₂, with the free electrons' part, is 1.6. By axis, the lowest plasmons are: 7.85 eV across c and 7.91 eV along c.", "Up to 8 eV, the mean ε₂ of the transitions between bands has local peaks of 10 at 2.4 eV and 3.9 at 4.8 eV. It is already over 1 at 0.3 eV, the lowest energy that is looked at, so no onset is given. A clear window, in which it stays under 1 just above the plasmon, is looked for only where the plasmon lies under 5 eV.", "At 633 nm, depending on the polarisation, it reflects 75% across c and 78% along c, a contrast of 2 points by the unrounded values.", "Between 0.5 and 5 eV, a small sphere of it in water absorbs with its most prominent peak at 4.08 eV, where its cross-section for each volume is 146 μm² per μm³ and ε is −3.1 + 2.9i for the polarisation that absorbs most. The sphere's plasmon needs ε₁ near −3.5 and a small ε₂.", "The remaining notes are on the crystal's structure and ground state.", "Another structure of this formula, one from Alexandria in space group P4/mmm, lies 5 meV per atom below the crystal."]}, "run_times": {"this_property": ["r²SCAN single point with independent-particle optics (12 atoms, 400 k-points, 161 bands, k·p interpolation between the k-points): 72 s on 4 vCPUs (AMD EPYC)."]}}